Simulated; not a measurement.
{"formula": "Ni3Si", "space_group": "Pm-3m", "property": "relaxed structure and ground state", "method": {"name": "AM05", "program": "VASP 6.6.1", "in_general": "The crystal is relaxed with density functional theory in VASP, a plane-wave PAW code, using AM05, a GGA functional, with spin. DFT starts from a learned potential's guess (PET-MAD or PET-OMat) where that lies near the starting structure, and from the starting structure too where the guess goes far. A few collinear magnetic orders are tried wherever a moment survives, and the relaxation keeps the starting symmetry unless such an order lowers it. All this is at 0 K, for perfectly ordered crystals, without zero-point energy, spin–orbit coupling, a Hubbard U or long-range dispersion forces. VASP gives the energies, forces and stresses, and our own optimiser moves the atoms and the cell, with the stress corrected for the finite cutoff."}, "values": {"volume_Å3_per_atom": 10.33, "density_g_per_cm3": 8.21, "formation_energy_eV_per_atom": -0.56, "band_gap_eV": 0.0, "magnetic_order": "none"}, "structure": {"cell": {"a": 3.457}, "sites": [["Ni", "3c", 0, 0.5, 0.5], ["Si", "1a", 0, 0, 0]], "relaxed_in": "AM05", "starting_structure": "a calculated one from the Materials Project", "before_relaxation": {"space_group": "Pm-3m", "cell": {"a": 3.464}, "sites": [["Ni", "3c", 0, 0.5, 0.5], ["Si", "1a", 0, 0, 0]]}}, "notes_on_the_results": {"notes": ["Relaxed Ni₃Si: space group Pm-3m, 4 atoms in the primitive cell, 10.33 Å³ per atom, 8.21 g/cm³", "Neighbours: Ni has 8 Ni at 2.44 Å and 4 Si at 2.44 Å [cuboctahedron]. Si has 12 Ni at 2.44 Å [cuboctahedron]. The shortest Si–Si distance is 3.46 Å.", "Formation energy: −0.560 eV per atom, from ferromagnetic fcc Ni (space group Fm-3m) and Si (space group Fd-3m).", "Magnetism: no moments. No lower state came from starting with parallel spins.", "Band gap (AM05): none, so it is a metal. The density of states at the Fermi level, averaged over about 0.1 eV, is 0.49 per eV per atom."]}, "run_times": {"this_calculation": ["VASP, AM05 single point, 3 runs (4 atoms, light settings): from 16 s (9×9×9 k-mesh) to 22 s (9×9×9 k-mesh, spin-polarised) on 16 vCPUs, summing to 57 s.", "The learned potential PET-OMat, finite-difference Hessian to precondition DFT's relaxation, 2 runs (4 atoms): 5 s each on 4 vCPUs (AMD EPYC).", "VASP, AM05 relaxation, 2 runs (4 atoms, 3 steps): 33 s (500 k-points) and 55 s (2,916 k-points) on 16 vCPUs (AMD EPYC).", "VASP, AM05 single point with band energies (4 atoms, 11×11×11 k-mesh, bands at 118 k-points): 31 s on 16 vCPUs (AMD EPYC).", "Together these used 48 vCPU-minutes."]}}